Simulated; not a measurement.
{"formula": "Te", "space_group": "P3_121", "property": "relaxed structure and ground state", "method": {"name": "vdW-DF2", "program": "VASP 6.6.1", "in_general": "The crystal is relaxed with density functional theory in VASP, a plane-wave PAW code, using vdW-DF2, a nonlocal van der Waals functional, with spin. DFT starts from a learned potential's guess (PET-MAD or PET-OMat) where that lies near the starting structure, and from the starting structure too where the guess goes far. A few collinear magnetic orders are tried wherever a moment survives, and the relaxation keeps the starting symmetry unless such an order lowers it. All this is at 0 K, for perfectly ordered crystals, without zero-point energy, spin–orbit coupling or a Hubbard U. VASP gives the energies, forces and stresses, and our own optimiser moves the atoms and the cell, with the stress corrected for the finite cutoff.", "as_run": ["These runs have the PAW file Te_sv_GW, which has Te's 4s, 4p and 4d shells in the valence, though most of our runs in VASP freeze those."], "caveats": ["Spin–orbit coupling, which is left out, may narrow or close this gap. In our tests on 257 tellurides, pooled over methods from PBE and r²SCAN to hybrids and G₀W₀, it took 0.2 eV off the gap in the median, and up to 0.6."]}, "values": {"volume_Å3_per_atom": 42.31, "density_g_per_cm3": 5.01, "formation_energy_eV_per_atom": 0.0, "band_gap_eV": 0.51, "least_direct_gap_eV": 0.56, "magnetic_order": "none"}, "structure": {"cell": {"a": 4.926, "c": 6.041}, "sites": [["Te", "3a", 0.247, 0, "1/3"]], "relaxed_in": "vdW-DF2", "starting_structure": "a measured one from the Crystallography Open Database", "before_relaxation": {"space_group": "P3_121", "cell": {"a": 4.457, "c": 5.929}, "sites": [["Te", "3a", 0.2633, 0, "1/3"]]}}, "measured": ["Measured at an unlisted temperature: a = 4.457 Å and c = 5.929 Å (Cherin and Unger, Acta Crystallographica 23, 670, 1967; COD 2310839). The relaxed volume is 24.5% larger. In the measured cell, the relaxed fractional coordinates put every atom within 0.08 Å of its measured place."], "notes_on_the_results": {"notes": ["Relaxed Te: space group P3_121, 3 atoms in the primitive cell, 42.31 Å³ per atom, 5.01 g/cm³", "Neighbours: Te has 2 Te at 2.91 Å (102° apart).", "The strongest bonds, judged by their lengths, form chains, and the shortest contact between those is Te–Te at 3.84 Å.", "DFT ends in this structure both from the starting structure and from a learned potential's guess.", "Formation energy: 0.000 eV per atom, from trigonal Te (space group P3_121).", "Magnetism: no moments survive from a start with parallel spins.", "Band gap (vdW-DF2): 0.51 eV, indirect, from a point near k = (0.39, 0.22, 0.5) to H. At their nearest, the two edges' k-points lie 0.14 Å⁻¹ apart. The least direct gap is 0.56 eV, at a point near k = (0.33, 0.34, 0.49). Spin–orbit coupling, which is left out, may narrow or close this gap. In our tests on 257 tellurides, pooled over methods from PBE and r²SCAN to hybrids and G₀W₀, it took 0.2 eV off the gap in the median, and up to 0.6. Here k is in the reciprocal axes of the conventional cell.", "These runs have the PAW file Te_sv_GW, which has Te's 4s, 4p and 4d shells in the valence, though most of our runs in VASP freeze those."]}, "run_times": {"this_calculation": ["VASP, vdW-DF2 single point, 4 runs (3 atoms): from 22 s (48 k-points, spin-polarised, light settings) to 1.8 min (144 k-points) on 16 vCPUs, summing to 3.9 min.", "The learned potential PET-OMat, finite-difference Hessian to precondition DFT's relaxation, 5 runs (3 atoms): 11 to 19 s each on 4 vCPUs, summing to 77 s.", "VASP, vdW-DF2 relaxation, 5 runs (3 atoms): from 1.7 min (36 k-points, 4 steps) to 3.6 min (100 k-points, 4 steps) on 16 vCPUs, summing to 12 min.", "VASP, vdW-DF2 single point with band energies (3 atoms, 144 k-points, bands at 227 k-points): 2.4 min on 16 vCPUs (AMD EPYC).", "Together these used 5.0 vCPU-hours."]}}